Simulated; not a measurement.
{"formula": "SrY5Se6", "space_group": "C2/m", "property": "plasma frequency and Fermi velocity", "method": {"name": "r²SCAN+rVV10", "program": "The DFT code and BoltzTraP2 26.3.1", "known_error": "In our tests on 28 metals, its plasma frequencies missed the measured ones by 13% in the median and were mostly too high, most of all in the magnets Fe and FeSn, at 1.7 and 2.6 times the measured."}, "notes": ["BoltzTraP2 interpolated the bands from 12530 irreducible k-points. The sums over the Fermi surface are at 300 K, without spin–orbit coupling. The plasma frequency is Drude's, unscreened. All electrons are taken to have one mean free path λ, which isn't calculated. Correlations that make electrons heavier are left out."], "structure": {"cell": {"a": 7.087, "b": 12.318, "c": 7.13, "beta": 109.48}, "sites": [["Sr", "2a", 0, 0, 0], ["Y", "2d", 0, 0.5, 0.5], ["Y", "4g", 0, 0.333, 0], ["Y", "4h", 0, 0.1613, 0.5], ["Se", "4i", 0.2583, 0, 0.7491], ["Se", "8j", 0.2433, 0.3289, 0.7427]], "relaxed_in": "r²SCAN+rVV10", "starting_structure": "a calculated one from the Alexandria database"}, "values": {"plasma_frequency_eV": 4.55, "rms_fermi_velocity_1e5_m_per_s": 6.63, "resistivity_times_mean_free_path_1e-16_ohm_m2": 16.9, "lowest_plasma_frequency_eV": 4.07, "highest_plasma_frequency_eV": 5.01, "resistivity_times_mean_free_path_along_best_axis_1e-16_ohm_m2": 14.3, "resistivity_times_mean_free_path_along_worst_axis_1e-16_ohm_m2": 20.2}, "ground_state": {"method": "r²SCAN+rVV10", "program": "dft", "energy_above_hull_meV_per_atom": 23, "magnetic_order": "none"}, "notes_on_the_results": {"notes": ["The plasma frequency is 5.01 eV at 2° from [101], 4.54 along b and 4.07 at 2° from [10−1], with a root mean square of 4.55. On their own k-mesh, these sums have 0.44 states per eV and atom at the Fermi level.", "The resistivity times λ is 14.3 × 10⁻¹⁶ Ω m² along [101], 17.0 along b and 20.2 along [10−1], with a harmonic mean of 16.9."]}, "run_times": {"this_property": ["r²SCAN+rVV10 single point with band energies, 19 runs (12 atoms, 180 k-points): from 26 s (bands at 222 k-points) to 3.3 min (bands at 1,790 k-points) on 16 vCPUs (Intel Xeon), summing to 26 min.", "BoltzTraP2, band interpolation and Boltzmann transport, 4 runs (12 atoms, 6 bands): from 6 s (88 irreducible k-points) to 14 s (1,567 irreducible k-points) on 4 vCPUs (Intel Xeon), summing to 36 s.", "BoltzTraP2, band interpolation and Boltzmann transport, 2 runs (12 atoms, 6 bands): 49 s (4,578 irreducible k-points) and 9.0 min (12,530 irreducible k-points) on 32 vCPUs (Intel Xeon).", "Together these used 12 vCPU-hours."]}}